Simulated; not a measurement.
{"formula": "GdTeCl", "space_group": "P4/nmm", "property": "refractive index and optical absorption", "method": {"name": "r²SCAN+rVV10 by independent particles, moved to HSE06's gap, without excitons, local fields, phonons or spin–orbit coupling", "program": "dft", "known_error": "We have no test on magnets, and in our tests on 54 other crystals with direct gaps over 1.2 eV, it missed the refractive index measured below the gap by 3% on average."}, "notes": ["In a magnet one shift for all transitions is crude, and those within an ion's own shell, which colour many such crystals, are missing. If p, d or f levels of Te form a band edge, spin–orbit coupling mixes them, which can brighten a weak or forbidden transition, though not one that parity forbids, and can shrink the spread between polarisations. r²SCAN+rVV10 misplaces the f levels of Gd, so the transitions from or to them are unreliable.", "Spin–orbit coupling, which is left out, narrows the band gap by an estimated 0.26 eV, and may move the onsets by as much.", "The onsets share the error of HSE06's gap. In our tests on 150 semiconductors to which it gave 1 to 4 eV, HSE06 missed the measured gap by 0.3 eV on average, and was up to about 1 eV too narrow in ionic ones.", "The remaining notes are on the crystal's structure and ground state.", "With spin–orbit coupling a gap in r²SCAN+rVV10 is usually too narrow, so it needn't be nearer the real one than the gap without.", "r²SCAN+rVV10 can choose the wrong magnetic order, or give one to a crystal that really has none."], "caution": "The crystal's structure or ground state is in some doubt; see the notes after the results.", "values": {"refractive_index_at_long_wavelengths": 2.89, "electronic_permittivity": 8.38, "refractive_index_at_589_nm": 3.26, "refractive_index_at_589_nm_by_polarisation": {"across c": 3.34, "along c": 3.09}, "birefringence_at_long_wavelengths": 0.201, "birefringence_at_589_nm": 0.264, "abbe_number": null, "onset_of_direct_absorption_at_1_per_μm_eV": 1.53, "onset_above_band_gap_eV": 0.39, "onset_of_direct_absorption_at_10_per_μm_eV": 2.08, "direct_absorption_at_589_nm_per_μm": 11, "efficiency_of_an_ideal_solar_cell_0.5_μm_thick_by_direct_absorption_percent": 23.5}, "structure": {"origin_choice": 2, "cell": {"a": 4.376, "c": 8.044}, "sites": [["Gd", "2c", 0.25, 0.25, 0.2386], ["Te", "2c", 0.25, 0.25, 0.635], ["Cl", "2a", 0.75, 0.25, 0]], "relaxed_in": "r²SCAN+rVV10", "starting_structure": "a calculated one from the Alexandria database"}, "ground_state": {"method": "r²SCAN+rVV10", "program": "dft", "energy_above_hull_meV_per_atom": 0, "magnetic_order": "antiferromagnetic"}, "notes_on_the_results": {"notes": ["Every transition is moved up by 0.25 eV, which makes the least direct gap 1.13 eV, as in HSE06. That is also its band gap.", "The transition across r²SCAN+rVV10's least direct gap is forbidden or nearly so: its Kane energy 2|p|²/m is under 0.01 eV. The first transition at that point whose mean Kane energy is 1 eV or more lies 1.53 eV higher.", "Direct absorption that is under 1 per μm, but can still matter in a thick piece, begins at the least direct gap of 1.13 eV.", "Some polarisation reaches 1 per μm at 1.47 eV, and at 1.78 eV all of them do, a spread of 0.31 eV. By axis, it is first reached at 1.48 eV across c and 1.78 eV along c.", "Up to 8 eV, the mean ε₂, smoothed by 0.1 eV, has peaks of 2.8 at 2.1 eV and 12 at 4.8 eV.", "Light of 589 nm lies above the direct gap, so the index there is the real part of a complex one, which we haven't tested and which can change fast with the wavelength. The mean index doesn't rise from 656 nm to 486, where it is 3.29 and 3.27, so it has no Abbe number.", "Sunlight (AM1.5G) offers 43.3 mA/cm² above the band gap of 1.13 eV, of which a film 500 nm thick on a mirror, with no reflection at its front, absorbs 30.7. With only the radiative loss of a perfect absorber with that gap, a film's efficiency would be 23.5%.", "The remaining notes are on the crystal's structure and ground state.", "At its size, the gap in r²SCAN+rVV10 is typically 20 to 40% too narrow, by our tests, and can be under half the real one."]}, "run_times": {"this_property": ["HSE06 single point with band energies, 2 runs (12 atoms, 45 k-points, bands at 4 k-points, spin-polarised): 71 to 80 s each on 16 vCPUs (Intel Xeon).", "PBEsol+U single point, 2 runs (12 atoms, 8 k-points, spin-polarised): 8 to 13 s each on 4 vCPUs (Intel Xeon).", "PBEsol+U search for the lowest filling of the orbitals (12 atoms, 8 k-points, spin-polarised, light settings): 49 s on 4 vCPUs (Intel Xeon).", "r²SCAN+rVV10 single point with independent-particle optics (12 atoms, 144 k-points, 72-point k-mesh for the optics, 187 bands, k·p interpolation between the k-points, spin-polarised): 2.3 min on 16 vCPUs (Intel Xeon).", "r²SCAN+rVV10 single point with independent-particle optics (12 atoms, 144 k-points, 1 k-point for the optics, 67 empty bands, spin-polarised): 43 s on 16 vCPUs (Intel Xeon).", "Together these used 93 vCPU-minutes."]}}